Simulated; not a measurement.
{"formula": "CdSe", "space_group": "I4/m", "property": "Bader charges", "method": {"name": "r²SCAN+rVV10, with Bader's analysis of the density", "program": "our DFT code", "known_error": "In our tests on over 100 crystals, our DFT code's and VASP's mean charges of an element differed by 0.01 e in the median, and by about 0.3 e at most, in perchlorates, where our DFT code's match a calculation with all the electrons."}, "notes": ["A Bader charge is not an oxidation state: in a salt it's usually smaller, and in an alloy it also counts how the atoms share the space.", "Our own script averages the atoms' charges, and gives any maximum of the density on a bond between two like atoms of a non-metal or metalloid to those atoms.", "The remaining notes are on the crystal's structure and ground state.", "The gap in r²SCAN+rVV10 is typically 20 to 30% too narrow, by our tests."], "caution": "The crystal's structure or ground state is in some doubt; see the notes after the results.", "structure": {"cell": {"a": 11.184, "c": 4.316}, "sites": [["Cd", "8h", 0.1218, 0.3002, 0], ["Se", "8h", 0.1083, 0.7238, 0]], "relaxed_in": "r²SCAN+rVV10", "starting_structure": "a calculated one from the Alexandria database"}, "values": {"mean_charges_e": {"Cd": 0.82, "Se": -0.82}, "mean_basin_volumes_Å3": {"Cd": 23.1, "Se": 36.8}}, "ground_state": {"method": "r²SCAN+rVV10", "program": "our DFT code", "energy_above_hull_meV_per_atom": 133, "magnetic_order": "none"}, "notes_on_the_results": {"notes": ["The basins leave out 11% of the cell, where the density is under 0.001 electrons per bohr³.", "The remaining notes are on the crystal's structure and ground state.", "The crystal lies 133 meV per atom above another structure of this formula, a measured one (COD 9016056) in space group P6_3mc."]}, "run_times": {"this_property": ["Our DFT code, r²SCAN+rVV10 single point with Bader charges (8 atoms, 160 k-points): 29 s on 4 vCPUs (Intel Xeon)."]}}